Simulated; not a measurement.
{"formula": "ThGeO4", "space_group": "I4_1/a", "property": "effective masses", "method": {"name": "r²SCAN without spin–orbit coupling or phonons, as the bare bands' conductivity masses, averaged over each edge's carriers at 300 K", "program": "The DFT code and BoltzTraP2 26.3.1"}, "notes": ["A carrier's mass is the harmonic mean over directions.", "The distance to the next band is the least at one k-point, among the states within 0.1 eV of the edge.", "In reality an actinide's 5f bands are much changed by spin–orbit coupling and by correlation, which are left out, so the figures for any edge that is made of them are only a rough guide.", "The remaining notes are on the crystal's structure and ground state.", "The gap in r²SCAN is typically 20 to 30% too narrow, by our tests."], "caution": "Some of these results are doubtful; see the notes after them.", "structure": {"origin_choice": 2, "cell": {"a": 5.152, "c": 11.546}, "sites": [["Th", "4a", 0, 0.25, 0.125], ["Ge", "4b", 0, 0.25, 0.625], ["O", "16f", 0.1486, 0.0044, 0.2962]], "relaxed_in": "r²SCAN", "starting_structure": "a calculated one from the Materials Project"}, "values": {"electron_mass_mₑ": 0.76, "electron_masses_by_direction_mₑ": {"in the ab plane": 0.79, "along c": 0.69}, "electron_density_of_states_mass_mₑ": 0.71, "effective_density_of_conduction_states_at_300_K_per_cm3": 1.5e+19, "conduction_bottom_at": "Γ", "distance_to_the_next_conduction_band_eV": 0.75, "hole_mass_mₑ": 3.2, "hole_masses_by_direction_mₑ": {"in the ab plane": 2.8, "along c": 4.7}, "hole_density_of_states_mass_mₑ": 9.2, "effective_density_of_valence_states_at_300_K_per_cm3": 7e+20, "valence_top_at": "Γ", "distance_to_the_next_valence_band_eV": 0.0}, "ground_state": {"method": "r²SCAN", "program": "dft", "energy_above_hull_meV_per_atom": 0, "magnetic_order": "none"}, "notes_on_the_results": {"notes": ["Two bands meet at the valence top."], "on_the_method": {"known_error": "We have no test on bands as narrow as its holes', whose masses depend strongly on the functional, and whose real carriers often hop as small polarons."}}, "run_times": {"this_property": ["r²SCAN single point with band energies, 3 runs (12 atoms, 75 k-points): from 6 s (bands at 1 k-point) to 12 s (bands at 67 k-points) on 4 vCPUs (AMD EPYC), summing to 28 s.", "r²SCAN single point with band energies, 4 runs (12 atoms, 75 k-points): from 9 s (bands at 290 k-points) to 14 s (bands at 320 k-points) on 16 vCPUs (AMD EPYC), summing to 46 s.", "BoltzTraP2, band interpolation and Boltzmann transport (12 atoms, 6 bands, 642 irreducible k-points): 48 s on 4 vCPUs (AMD EPYC).", "Together these used 17 vCPU-minutes."]}}